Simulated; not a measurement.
{"formula": "Cu3Ag", "space_group": "P2_1/m", "property": "optical response and colour of a metal", "method": {"name": "r²SCAN", "program": "dft", "known_error": "In our tests on 21 metals, its reflectance near 633 nm missed the measured one by 4 percentage points in the median, but by 19 to 28 in copper, TiN and AuAl₂, and in an earlier test by 38 in VN."}, "notes": ["The spectrum is that of independent particles, without local fields or spin–orbit coupling. The free electrons' damping isn't calculated, but taken as 0.1 eV. The transitions between bands are smeared by 0.1 eV, and their lifetimes, which would smooth peaks and dips, are left out.", "A reflectance is a flat surface's at normal incidence, and the colour is that of its mirror reflection in daylight. They and ε are means over polarisations. The film is free-standing and has that mean ε, and the sunlight is AM1.5G. The sphere is far smaller than the wavelength, and a value for a range is a mean over photon energy.", "r²SCAN puts the filled d bands of Cu and Ag too high, so any transitions from them begin too low, in a true metal by some tenths of an eV.", "The lowest plasmon is taken as the first energy at which ε₁ rises through zero with an ε₂ under 2, or under 5 if that zero is sharp."], "caution": "The crystal's structure or ground state is in some doubt; see the notes after the results.", "values": {"unscreened_plasma_energy_of_free_electrons_eV": 8.12, "least_unscreened_plasma_energy_over_polarisations_eV": 8.03, "polarisation_of_plasmon_and_onset": "none, as they are those of the mean ε", "lowest_plasmon_eV": null, "interband_onset_eV": null, "reflectance_percent": {"450 nm": 60, "550 nm": 68, "633 nm": 75, "650 nm": 77}, "permittivity_at_633_nm": {"ε1": -11, "ε2": 7.5}, "interband_ε2": {"0.5 eV": 57, "0.75 eV": 18, "1 eV": 7.0, "1.25 eV": 3.4, "1.5 eV": 2.2, "2 eV": 6.9, "3 eV": 6.0, "5 eV": 4.6}, "plasmonic_quality_−ε1/ε2_at_633_nm": 1.5, "colour_CIELAB": {"L*": 86, "a*": 1, "b*": 7, "C*": 7}, "sunlight_absorbed_by_an_opaque_piece_percent": 19, "daylight_through_a_10_nm_film_percent": 41, "width_of_hyperbolic_range_eV": 0.0, "absorption_of_a_small_sphere_in_water_um2_per_um3": {"400 to 700 nm": 28, "700 to 1350 nm": 1.3}, "mean_interband_ε2_from_800_to_2500_nm": 13}, "structure": {"cell": {"a": 6.388, "b": 2.721, "c": 6.753, "beta": 117.99}, "sites": [["Cu", "2e", 0.0262, 0.25, 0.3595], ["Cu", "2e", 0.335, 0.25, 0.8546], ["Cu", "2e", 0.6106, 0.25, 0.4213], ["Ag", "2e", 0.7809, 0.25, 0.8693]], "relaxed_in": "r²SCAN", "starting_structure": "a calculated one from the Open Quantum Materials Database"}, "ground_state": {"method": "r²SCAN", "program": "dft", "energy_above_hull_meV_per_atom": 85, "magnetic_order": "none"}, "notes_on_the_results": {"notes": ["The free electrons' plasma energy is 8.12 eV (8.2 at 48° from a, 8.1 at 20° from c and 8.0 along b). The mean ε₁ first rises through zero at 7.43 eV, but with an ε₂ of 2.6 that is too damped to count as a plasmon. With such a loss a zero counts only if its width is under a fifth of its energy, and this one's width is 5.69 eV. The mean ε has no plasmon up to 24 eV.", "Up to 8 eV, the mean ε₂ of the transitions between bands has a local peak of 7.4 at 2.2 eV. It is already over 1 at 0.3 eV, the lowest energy that is looked at, so no onset is given.", "At 633 nm, depending on the polarisation, the reflectance runs from 71 to 80%, a contrast of 9 points.", "The absorption of a small sphere of it in water has no strong, clear peak between 0.5 and 5 eV, but rises to 97 μm² per μm³ by 5 eV. The sphere's plasmon needs ε₁ near −3.5 and a small ε₂.", "From 7.27 eV to 7.88 eV, ε₁ is negative for one polarisation and positive for another. But to count as hyperbolic it has to be larger in size than ε₂ in both, and no such range is 0.05 eV wide. Within that stretch it comes nearest at 7.43 eV, where ε is −0.16 + 2.7i at 8° from c and 0.15 + 2.5i along b.", "The remaining notes are on the crystal's structure and ground state.", "The crystal's relaxation moved far from the starting structure.", "Another structure of this formula, one from OQMD in space group P4/nmm, lies 28 meV per atom below the crystal."]}, "run_times": {"this_property": ["r²SCAN single point with independent-particle optics (8 atoms, 576 k-points, 144-point k-mesh for the optics, 113 bands, k·p interpolation between the k-points): 2.6 min on 4 vCPUs (AMD EPYC)."]}}